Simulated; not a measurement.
{"formula": "Ga4Al2Sn", "space_group": "P-1", "property": "relaxed structure and formation energy", "method": {"name": "r²SCAN", "program": "our DFT code", "known_error": "On alloys and other crystals with few anions or none in our tests, it missed measured formation enthalpies by 0.05 eV per atom and volumes by 1.5% on average. Its competing phases and elements may have used any of our builds. Put on one zero, their energies agreed within 0.13 meV per atom in nine of ten, but about one magnetic run in fifty ended in another state."}, "notes": ["A learned potential took the relaxation's first steps, and DFT finished it. No distortion of lower symmetry was looked for, except any that an order of spins or orbitals brings, so the crystal may be unstable against one.", "The values with spin–orbit coupling rest on a further run, with no atom moved. All the others leave it out.", "The hull is built from a list of measured and predicted phases of these elements, in the same method. Most of those were relaxed by a learned potential and then loosely by DFT, which in a few left the potential's cell as it was.", "The states at the Fermi level are averaged over about 0.1 eV.", "A label such as Ga1 counts that element's sites, in the structure's order.", "The formation energy is relative to α-Ga, fcc Al and grey Sn.", "Our list of phases has no other structure of this formula, so none was compared.", "r²SCAN puts grey tin, the reference for Sn, about 0.1 eV per atom too far below white tin, the metal (against the real difference in Mehl et al., arXiv:2010.07168). So a metal's formation energy can be about 0.1 eV too high for each Sn atom, as our fit to measured intermetallics also finds, with a wide scatter. That changes its energy above the hull only where elemental Sn is a competing phase."], "values": {"formation_energy_eV_per_atom": 0.145, "energy_above_hull_meV_per_atom": 145, "cohesive_energy_eV_per_atom": 2.97, "band_gap_eV": 0.0, "states_at_fermi_level_per_eV_per_atom": 0.37, "unenhanced_sommerfeld_coefficient_mJ_per_K2_per_mol_of_atoms": 0.88, "density_g_per_cm3": 5.68, "volume_Å3_per_atom": 18.87, "magnetic_order": "none", "formation_energy_with_spin_orbit_eV_per_atom": 0.147, "band_gap_with_spin_orbit_eV": 0.0, "states_at_fermi_level_with_spin_orbit_per_eV_per_atom": 0.37, "dimensions_of_bonding": 3, "is_polar": false, "nearest_neighbours_Å": {"Ga–Ga": 2.59, "Al–Al": 2.68, "Ga–Sn": 2.96}, "neighbours": {"Ga1": "4 Ga (3 at 2.59 to 2.83 and 1 at 3.28 Å), 4 Al at 2.72 to 3.10 Å and 2 Sn at 2.98 and 3.28 Å", "Ga2": "4 Ga (3 at 2.59 to 2.89 and 1 at 3.28 Å), 4 Al at 2.74 to 3.23 Å and 2 Sn at 2.96 and 3.22 Å", "Al": "2 Al at 2.68 and 2.70 Å, 8 Ga at 2.72 to 3.23 Å and 2 Sn at 3.36 and 3.38 Å", "Sn": "8 Ga at 2.96 to 3.28 Å and 4 Al (2 at 3.36 and 2 at 3.38 Å)"}, "lowest_mixture_of_other_formulas": [{"formula": "Ga", "share_of_atoms": 0.571}, {"formula": "Al", "share_of_atoms": 0.286}, {"formula": "Sn", "share_of_atoms": 0.143}], "energy_above_that_mixture_meV_per_atom": 145}, "structure": {"cell": {"a": 5.372, "b": 5.469, "c": 5.581, "alpha": 68.08, "beta": 65.94, "gamma": 65.55}, "sites": [["Ga", "2i", 0.2862, 1.0014, 0.4172], ["Ga", "2i", 0.2971, 0.4098, 0.9899], ["Al", "2i", 0.2576, 0.4919, 0.4889], ["Sn", "1a", 0, 0, 0]], "relaxed_in": "r²SCAN", "before_relaxation": {"source": "a calculated one from the Alexandria database", "space_group": "P-1", "cell": {"a": 5.407, "b": 5.64, "c": 5.742, "alpha": 67.77, "beta": 62.83, "gamma": 64.47}, "sites": [["Ga", "2i", 0.2991, 0.9921, 0.4075], ["Ga", "2i", 0.3004, 0.4095, 0.9929], ["Al", "2i", 0.2459, 0.4912, 0.5087], ["Sn", "1a", 0, 0, 0]]}}, "repeats": [{"of": "relaxation and ground state", "report": ["VASP relaxed Ga₄Al₂Sn again in r²SCAN, from our DFT code's structure but with its own starting spins, with VASP's own PAW files and energies of the elements. Our DFT code's values are in brackets.", "It has space group C2/m, where our DFT code's has space group P-1, and no atom shifted by more than 0.049 Å within the cell.", "Formation energy: 0.143 eV per atom (0.145).", "Volume: 18.78 Å³ per atom (18.87).", "Gap: 0.00 eV (0.00)."], "run_times": {"this_calculation": ["The learned potential PET-OMat, finite-difference Hessian to precondition DFT's relaxation, 3 runs (7 atoms): 9 to 11 s each on 4 vCPUs (AMD EPYC), summing to 31 s."]}}], "notes_on_the_results": {"notes": ["No moments survive from a start with parallel spins."]}, "run_times": {"relaxation_and_ground_state": ["The learned potential PET-MAD, first guess at the structure, which DFT may not use (7 atoms): 16 s on 4 vCPUs (AMD EPYC).", "Our DFT code, r²SCAN single point, 2 runs (7 atoms): 14 s (252 k-points, light settings) and 15 s (80 k-points, spin-polarised) on 4 vCPUs (AMD EPYC).", "Our DFT code, r²SCAN single point (7 atoms, 252 k-points, spin-polarised, light settings): 9 s on 16 vCPUs (AMD EPYC).", "Our DFT code, r²SCAN relaxation, 2 runs (7 atoms): 26 s (288 k-points, 14 steps) and 92 s (704 k-points, 22 steps) on 16 vCPUs (AMD EPYC).", "Our DFT code, r²SCAN single point with band energies (7 atoms, 392 k-points, bands at 843 k-points): 15 s on 16 vCPUs (AMD EPYC).", "Our DFT code, r²SCAN single point with density of states (7 atoms, 150 k-points, 1,200-point k-mesh for the density of states): 8 s on 16 vCPUs (AMD EPYC).", "Our DFT code, r²SCAN+SOC single point with density of states (7 atoms, 150 k-points, 1,200-point k-mesh for the density of states): 34 s on 16 vCPUs (AMD EPYC).", "Together these used 52 vCPU-minutes."]}}